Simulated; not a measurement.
{"formula": "CdSnP2", "space_group": "I-42d", "property": "point defect", "of": {"defect": "P on Sn's site"}, "method": {"name": "HSE06 supercell at one k-point, with the atoms held where r²SCAN+rVV10 left them after a search in PBEsol, and corrected for its size", "program": "VASP 6.6.1, with our DFT code for the band gap and the permittivities, and pydefect 0.10.1 for the correction", "known_error": "This sort of defect wasn't checked systematically, but donors' levels deeper than 0.1 eV were 0.3 eV from measured ones on average, and anion vacancies' 0.5 eV."}, "notes": ["Charges from +1 to −1 were calculated, in a supercell of 48 atoms whose images lie 11.0 Å apart. There, at one mean-value k-point, away from Γ, VASP relaxed nine defect structures with PBEsol, and then, with r²SCAN+rVV10, the best at each charge that the defect held. A relaxation stops, often at its first step in the second functional, once it is predicted to gain under 4 meV more in the first or 8 meV in the second, and that gain is counted. One that runs out of steps may have up to 50 meV left. The size correction (after Kumagai and Oba) uses a static permittivity of 13.2 to 13.4 by axis.", "VASP then ran HSE06 on three of the defect's structures and on the perfect cell, with the atoms held. Those are the states that were stable in r²SCAN or might become so, and the hybrid hasn't tested any other charge. The valence-band top is the perfect cell's highest level, moved by r²SCAN's step from its k-point to the true top, and the gap of 1.2 eV is HSE06's by our DFT code. These values leave out spin–orbit coupling, which hardly changes the ground state's gap.", "A DX centre isn't ruled out, since the search has missed that deep state of charge −1 in other such donors. Only the nearest neighbours are listed, so longer bonds may be left out.", "A shallow level's depth isn't the hybrid's own, since the model takes its mass and permittivity from the study in r²SCAN."], "caution": "The crystal's structure or ground state is in some doubt; see the notes after the results.", "structure": {"cell": {"a": 5.91, "c": 11.553}, "sites": [["Cd", "4a", 0, 0, 0], ["Sn", "4b", 0, 0, 0.5], ["P", "8d", 0.2571, 0.25, 0.125]], "relaxed_in": "r²SCAN+rVV10", "starting_structure": "a calculated one from the Materials Project"}, "values": {"host_band_gap_eV": 1.2, "stable_charges": [1, 0], "further_charges_may_be_stable": true, "transition_levels": [{"charges": "+1/0", "above_valence_band_eV": 1.2, "below_conduction_band_eV": 0.0, "kind": "shallow donor"}]}, "ground_state": {"method": "r²SCAN+rVV10", "program": "our DFT code", "energy_above_hull_meV_per_atom": 0, "magnetic_order": "none"}, "notes_on_the_results": {"notes": ["As the Fermi level rises through the gap, the defect's charge goes from +1 to 0. (+1/0) is shallow: no deeper state of its electron was found, and a hydrogen-like model with a calculated band mass of 0.097 free-electron masses binds it by under 0.01 eV. No negative state was found to be stable in the gap (though the crossing (+1/−1) lies only 0.30 eV inside the conduction band).", "Counting from the valence-band top, the study from r²SCAN+rVV10's energies, in the same gap, has (+1/0) shallow, under 0.01 eV from the conduction-band bottom by a hydrogen-like model.", "At a charge of +1, it has 4 P at 2.23 Å, where Sn had 4 P at 2.52 Å.", "The remaining notes are on the crystal's structure and ground state.", "At its size, the gap in r²SCAN+rVV10 is typically 20 to 40% too narrow, by our tests, and can be under half the real one."]}, "run_times": {"this_property": ["Our DFT code, r²SCAN single point, 2 runs (8 atoms): 8 s (75 k-points) and 13 s (200 k-points) on 4 vCPUs (AMD EPYC).", "Our DFT code, r²SCAN single point with band energies, 3 runs (8 atoms): from 8 s (5×5×5 k-mesh, bands at 4 k-points) to 20 s (147 k-points, bands at 70 k-points) on 4 vCPUs (AMD EPYC), summing to 37 s.", "Our DFT code, HSE06 single point (8 atoms, 75 k-points): 27 s on 16 vCPUs (AMD EPYC).", "Our DFT code, r²SCAN DFPT Γ-point phonons, permittivity and Born charges with their ground state (8 atoms, 147 k-points, 147-point k-mesh for the density and further k-points of its own for the field's response): 46 s on 16 vCPUs (AMD EPYC).", "pydefect, finite-size charge corrections, 13 runs: 2 to 3 s each on 4 vCPUs (AMD EPYC), summing to 30 s.", "Its runs, timed or not, include those on the perfect crystal, and the semilocal search for the defect's structures."]}}